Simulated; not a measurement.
{"material": "amorphous SiO₂/largely crystalline HfO₂ with an oxide layer of 50% Sc and 50% V", "family": "dipole layers between amorphous silica and largely crystalline hafnia", "design": {"dopant": "Sc", "codopant": "V", "share": 50}, "added_cations_1e14_per_cm2": {"Sc": 3.63, "V": 3.63}, "method": "Learned potentials made this structure. NEP89 quenched the two films, and PET-MAD relaxed them, and then, with every mass set to 25 u, melted the middle of the stack at 5000 K, held it at 3200 K for 4.5 ps, cooled it to 1400 K in 9 ps and then to 100 K, and relaxed it. r²SCAN at 500 eV (PAW, Γ point, dipole correction) then relaxed it for up to 12 steps, towards 0.12 eV/Å. Atoms tagged 0 stayed where the potentials put them, and those tagged 2 moved as one body. The undoped stacks' and crystalline oxides' values were calculated beforehand in the DFT code, with the same PAW files. A threshold shift is the vacuum step of a blank, which is the same stack with a layer of HfO₂, less this stack's.", "check_against_measurements": "This method missed its check: for six elements, differences between mean shifts were 0.32 V off, where 0.25 was allowed and predicting no change gives 0.44. That supports a large change's direction, and not its size. The other quantities are unchecked. Measured with Sc alone, in other stacks: −0.05 V for a whole film of its oxide, with fixed charge taken out (Adachi et al., ECS Transactions 11(4), 157, 2007). No measured shift was compared for V.", "limits": "There is no silicon channel, gate metal or fixed charge, and the layer was put at the interface by hand. The potentials have no explicit long-range electrostatics. PET-MAD's energies favour large dipoles more than r²SCAN's do, so it probably exaggerates differences between layers. The slab's free faces can set its gap. The melt's height is fixed by an assumed volume for each oxide, which the added thickness mostly repeats.", "note": "This is one small glass. Its step scatters from glass to glass by 0.6 to 1.2 V, depending on the layer, so only the mean of many is a prediction. A state's shares are as the DFT code divides it among the atoms, and another division would give other shares.", "zero_of_the_shifts": "The blank only adds HfO₂ to HfO₂, which should shift nothing, yet its vacuum step lies 0.26 ± 0.05 V from that of the stack with no layer, for an unknown cause. So the zero of these shifts is unsure by about that much, and those from the blank were mostly more negative than the measured ones. This layer's mean shift is negative from the blank and positive from the stack with no layer, so the calculation doesn't show which way it moves a threshold.", "threshold_shift_of_all_cells_V": {"mean": -0.174, "standard_error": 0.071, "cells": 126, "mean_from_the_stack_with_no_layer": 0.092}, "r2SCAN": {"vacuum_step_hafnia_less_silica_eV": -0.479, "slab_gap_eV": 1.869, "highest_filled_state_shares": {"O": 0.95, "Si": 0.0, "Hf": 0.05, "Sc": 0.0, "V": 0.0}, "lowest_empty_state_shares": {"O": 0.29, "Si": 0.01, "Hf": 0.0, "Sc": 0.01, "V": 0.68}, "threshold_shift_V": -0.255, "largest_force_left_eV_per_angstrom": 0.098, "dopants": {"Sc": {"effective_coordination_number": 4.5, "oxygen_bond_angstrom": 2.067, "share_of_its_oxygens_on_Si": 0.35, "share_of_its_oxygens_on_Hf": 0.47}, "V": {"effective_coordination_number": 3.87, "oxygen_bond_angstrom": 1.707, "share_of_its_oxygens_on_Si": 0.38, "share_of_its_oxygens_on_Hf": 0.38}}, "Si_O_Si_bridges": 41, "oxygens_on_one_Si": 14, "O_O_bonds": 0}, "structure_from_the_learned_potentials": {"cell_angstrom": [10.5, 10.5, 29.0], "elements": "O O Si O O O O O O O Si O O O Si Si O O Si Si O O Si Si O O Si O Si Si O Si Si Si Si Si O Si Si O Si O Si O O O O O Si O O O O O O Si O O O O O O O Si O O Si O O O O O O Hf Hf Hf O O O Hf O O O O O Hf O O O Hf Hf Hf O O O Hf O O O O O Hf O O O O O O O Hf O O O O Hf O Hf O O Hf Hf O O O Hf O O O O O Hf O Hf Hf Hf Hf O Hf O O O Hf O Hf O O Sc Sc O O O O V V O O O O Sc O Sc V O O V O O O", "tags": "101000101101001011110110100000111000111111111010111100001000001000010111221122212111221111121222212112122121221211111212211122222221111211122221111111111111111111111111", "positions_angstrom": [[8.582, 8.662, 9.971], [10.096, 2.97, 5.927], [2.759, 9.073, 10.115], [10.276, 7.886, 8.05], [8.275, 9.634, 7.406], [0.673, 5.413, 7.168], [8.016, 4.692, 10.343], [6.567, 9.819, 5.262], [1.081, 6.373, 9.607], [0.924, 1.546, 11.828], [7.968, 6.648, 6.276], [8.016, 4.3, 15.291], [10.433, 0.871, 7.471], [6.603, 4.826, 8.268], [7.203, 8.4, 14.162], [10.237, 1.318, 5.916], [3.33, 10.454, 15.128], [9.251, 2.314, 13.062], [9.78, 1.525, 11.767], [1.492, 5.209, 10.637], [8.426, 7.992, 5.42], [5.034, 1.064, 13.152], [7.27, 5.728, 15.514], [3.906, 7.888, 7.826], [4.483, 6.432, 12.715], [9.047, 0.356, 5.292], [1.273, 0.52, 8.302], [5.052, 3.951, 6.446], [8.095, 9.594, 5.794], [8.754, 8.41, 8.358], [5.42, 3.903, 10.389], [4.689, 7.333, 11.329], [4.005, 3.292, 9.909], [2.573, 0.771, 5.762], [4.541, 2.48, 6.897], [5.128, 10.182, 5.927], [2.876, 10.308, 11.221], [2.211, 1.305, 10.905], [8.932, 8.944, 11.562], [1.57, 5.834, 12.155], [6.472, 5.032, 9.885], [5.134, 8.762, 11.83], [4.562, 2.378, 13.88], [2.832, 4.468, 10.001], [3.237, 5.023, 14.769], [2.347, 10.496, 7.198], [2.93, 2.6, 13.82], [4.578, 6.407, 7.677], [9.324, 3.764, 9.933], [0.181, 4.248, 10.681], [5.767, 6.449, 10.413], [9.14, 2.242, 10.459], [7.896, 7.128, 7.845], [5.435, 1.147, 6.609], [3.135, 2.264, 6.101], [9.962, 4.317, 6.889], [7.75, 8.68, 12.638], [4.354, 2.448, 8.503], [2.32, 7.533, 7.587], [6.473, 6.124, 5.918], [8.878, 5.3, 6.166], [1.109, 0.936, 5.081], [4.0, 8.93, 9.075], [0.96, 6.769, 8.062], [9.624, 3.639, 8.336], [4.681, 8.892, 6.812], [5.628, 5.337, 7.069], [1.711, 1.643, 9.363], [3.78, 10.468, 5.003], [10.239, 8.039, 12.019], [9.484, 5.44, 18.502], [1.399, 9.649, 9.34], [5.739, 5.578, 21.987], [6.994, 2.076, 23.568], [9.436, 2.884, 14.887], [4.28, 1.851, 19.326], [8.462, 5.58, 22.173], [5.74, 2.076, 21.986], [5.702, 0.327, 23.943], [3.156, 7.569, 18.525], [5.7, 7.333, 23.942], [10.11, 0.294, 20.292], [7.606, 9.232, 18.666], [3.037, 8.116, 16.467], [0.447, 3.828, 23.934], [9.578, 7.328, 22.461], [0.486, 9.838, 15.993], [9.701, 7.377, 20.247], [8.243, 2.869, 17.879], [5.956, 8.962, 19.82], [8.351, 7.302, 18.546], [6.996, 9.075, 23.568], [1.813, 9.37, 18.326], [3.214, 2.079, 22.182], [5.742, 9.073, 21.985], [9.577, 3.828, 22.46], [0.448, 0.328, 23.935], [4.848, 8.72, 18.176], [8.464, 9.077, 22.174], [9.542, 3.502, 20.307], [8.201, 8.971, 15.286], [4.326, 7.331, 22.472], [2.481, 1.364, 19.822], [8.144, 7.326, 23.991], [2.889, 3.828, 23.994], [4.433, 7.372, 20.318], [5.701, 3.83, 23.943], [0.462, 1.513, 17.925], [8.141, 3.828, 23.987], [1.739, 9.077, 23.568], [1.479, 4.005, 19.595], [0.447, 7.328, 23.935], [5.326, 3.033, 17.93], [4.224, 5.771, 18.191], [1.02, 7.984, 16.404], [7.072, 4.509, 19.607], [0.714, 2.113, 19.8], [0.49, 5.572, 21.978], [5.63, 5.362, 15.509], [1.74, 5.576, 23.567], [6.996, 5.578, 23.568], [4.412, 3.775, 20.343], [0.807, 1.846, 15.257], [5.036, 0.268, 20.223], [9.577, 0.329, 22.462], [3.212, 9.081, 22.182], [2.888, 0.329, 23.997], [3.213, 5.58, 22.181], [0.487, 2.076, 21.98], [8.143, 0.327, 23.99], [4.328, 0.329, 22.473], [6.845, 7.059, 19.822], [4.686, 9.762, 16.401], [0.419, 9.03, 19.766], [5.348, 5.515, 19.889], [4.328, 3.831, 22.471], [3.49, 2.266, 11.056], [1.793, 0.588, 16.836], [1.818, 7.451, 20.125], [0.489, 9.073, 21.98], [8.46, 2.077, 22.174], [1.741, 2.078, 23.566], [2.886, 7.328, 23.996], [0.726, 5.77, 19.684], [9.906, 8.467, 17.849], [3.765, 0.739, 17.576], [6.684, 2.138, 16.593], [8.588, 10.097, 16.756], [0.532, 4.262, 14.786], [8.508, 1.431, 15.801], [1.43, 6.506, 17.84], [9.338, 10.492, 11.698], [1.042, 7.346, 13.011], [8.535, 4.027, 19.017], [5.067, 3.838, 13.161], [7.562, 6.452, 16.907], [5.134, 2.645, 15.375], [7.301, 6.744, 14.249], [4.163, 9.8, 13.261], [6.433, 0.231, 16.783], [4.284, 4.251, 16.803], [4.644, 5.284, 13.966], [0.511, 7.094, 14.621], [2.534, 3.208, 16.614], [1.833, 3.212, 15.058], [2.258, 8.418, 13.204], [3.094, 7.59, 10.803], [5.666, 8.93, 14.561]]}, "structure_after_r2SCAN": {"cell_angstrom": [10.5, 10.5, 29.0], "elements": "O O Si O O O O O O O Si O O O Si Si O O Si Si O O Si Si O O Si O Si Si O Si Si Si Si Si O Si Si O Si O Si O O O O O Si O O O O O O Si O O O O O O O Si O O Si O O O O O O Hf Hf Hf O O O Hf O O O O O Hf O O O Hf Hf Hf O O O Hf O O O O O Hf O O O O O O O Hf O O O O Hf O Hf O O Hf Hf O O O Hf O O O O O Hf O Hf Hf Hf Hf O Hf O O O Hf O Hf O O Sc Sc O O O O V V O O O O Sc O Sc V O O V O O O", "tags": "101000101101001011110110100000111000111111111010111100001000001000010111221122212111221111121222212112122121221211111212211122222221111211122221111111111111111111111111", "positions_angstrom": [[8.621, 8.64, 9.959], [10.096, 2.97, 5.927], [2.779, 9.037, 10.104], [10.276, 7.886, 8.05], [8.275, 9.634, 7.406], [0.673, 5.413, 7.168], [8.036, 4.611, 10.344], [6.567, 9.819, 5.262], [1.084, 6.329, 9.592], [0.97, 1.467, 11.817], [7.968, 6.648, 6.276], [8.147, 3.947, 15.118], [10.433, 0.871, 7.471], [6.603, 4.826, 8.268], [7.39, 8.061, 14.072], [10.237, 1.318, 5.916], [3.57, 10.102, 15.073], [9.343, 2.231, 13.058], [9.829, 1.437, 11.757], [1.521, 5.137, 10.578], [8.426, 7.992, 5.42], [5.231, 0.865, 12.957], [7.421, 5.368, 15.354], [3.906, 7.888, 7.826], [4.493, 6.264, 12.67], [9.047, 0.356, 5.292], [1.273, 0.52, 8.302], [5.052, 3.951, 6.446], [8.095, 9.594, 5.794], [8.754, 8.41, 8.358], [5.453, 3.836, 10.385], [4.7, 7.205, 11.31], [4.03, 3.256, 9.906], [2.573, 0.771, 5.762], [4.541, 2.48, 6.897], [5.128, 10.182, 5.927], [2.924, 10.254, 11.214], [2.256, 1.25, 10.898], [9.041, 8.848, 11.535], [1.686, 5.719, 12.094], [6.501, 4.964, 9.885], [5.208, 8.616, 11.769], [4.767, 2.156, 13.724], [2.86, 4.424, 9.937], [3.382, 4.689, 14.727], [2.347, 10.496, 7.198], [3.126, 2.293, 13.736], [4.578, 6.407, 7.677], [9.348, 3.695, 9.936], [0.213, 4.184, 10.66], [5.788, 6.368, 10.384], [9.196, 2.162, 10.445], [7.896, 7.128, 7.845], [5.435, 1.147, 6.609], [3.135, 2.264, 6.101], [9.962, 4.317, 6.889], [7.87, 8.445, 12.563], [4.354, 2.448, 8.503], [2.32, 7.533, 7.587], [6.473, 6.124, 5.918], [8.878, 5.3, 6.166], [1.109, 0.936, 5.081], [4.01, 8.942, 9.058], [0.96, 6.769, 8.062], [9.624, 3.639, 8.336], [4.681, 8.892, 6.812], [5.628, 5.337, 7.069], [1.738, 1.624, 9.364], [3.78, 10.468, 5.003], [10.381, 7.974, 11.942], [9.767, 4.939, 18.327], [1.413, 9.638, 9.342], [6.033, 4.987, 21.798], [7.288, 1.485, 23.379], [9.593, 2.549, 14.93], [4.587, 1.313, 19.207], [8.756, 4.989, 21.984], [6.034, 1.486, 21.797], [5.996, -0.264, 23.754], [3.481, 7.026, 18.357], [5.994, 6.742, 23.754], [10.4, -0.278, 20.12], [7.918, 8.731, 18.554], [3.355, 7.638, 16.297], [0.741, 3.238, 23.746], [9.872, 6.738, 22.272], [0.841, 9.407, 15.864], [10.019, 6.825, 20.064], [8.606, 2.505, 17.451], [6.259, 8.406, 19.67], [8.658, 6.827, 18.374], [7.29, 8.484, 23.379], [2.136, 8.863, 18.167], [3.508, 1.488, 21.993], [6.037, 8.482, 21.796], [9.871, 3.237, 22.271], [0.742, -0.263, 23.746], [5.169, 8.177, 18.018], [8.758, 8.486, 21.985], [9.753, 2.882, 20.078], [8.452, 8.513, 15.188], [4.62, 6.74, 22.284], [2.742, 0.849, 19.547], [8.438, 6.736, 23.802], [3.183, 3.238, 23.806], [4.748, 6.813, 20.142], [5.995, 3.24, 23.754], [0.612, 0.993, 17.762], [8.436, 3.238, 23.798], [2.033, 8.486, 23.379], [1.715, 3.458, 19.427], [0.741, 6.737, 23.746], [5.612, 2.506, 17.779], [4.508, 5.232, 18.045], [1.327, 7.554, 16.285], [7.359, 3.927, 19.338], [0.964, 1.566, 19.628], [0.784, 4.982, 21.79], [5.777, 5.036, 15.425], [2.034, 4.985, 23.378], [7.29, 4.988, 23.379], [4.708, 3.227, 20.167], [0.995, 1.414, 15.126], [5.265, -0.325, 20.072], [9.871, -0.262, 22.273], [3.506, 8.49, 21.993], [3.182, -0.262, 23.808], [3.507, 4.989, 21.992], [0.781, 1.485, 21.791], [8.437, -0.264, 23.801], [4.622, -0.262, 22.285], [7.16, 6.503, 19.635], [4.952, 9.27, 16.295], [0.74, 8.487, 19.597], [5.665, 4.96, 19.716], [4.623, 3.24, 22.282], [3.522, 2.226, 11.046], [2.099, 0.161, 16.759], [2.15, 6.898, 19.955], [0.783, 8.483, 21.791], [8.754, 1.487, 21.985], [2.035, 1.487, 23.378], [3.18, 6.738, 23.807], [1.032, 5.248, 19.5], [10.224, 7.993, 17.7], [4.107, 0.243, 17.458], [6.896, 1.634, 16.404], [8.87, 9.677, 16.629], [0.727, 3.884, 14.893], [8.695, 0.926, 15.557], [1.728, 6.004, 17.665], [9.381, 10.404, 11.724], [1.156, 7.218, 12.929], [8.846, 3.509, 18.758], [5.203, 3.664, 13.092], [7.817, 6.06, 16.734], [5.381, 2.301, 15.217], [7.392, 6.398, 14.09], [4.298, 9.644, 13.201], [6.721, -0.261, 16.709], [4.539, 3.723, 16.674], [4.741, 5.092, 13.913], [0.652, 6.786, 14.494], [2.793, 2.639, 16.537], [2.003, 2.772, 15.018], [2.387, 8.26, 13.171], [3.128, 7.529, 10.744], [5.88, 8.624, 14.462]]}, "run_times": ["melt and quench of 2 cells with the learned potential PET-MAD, 64 runs (168 atoms): 1,994 to 5,073 s each on 4 vCPUs (AMD EPYC, Intel Xeon).", "r²SCAN relaxation, 128 runs (168 atoms): 128 to 999 s each on 16 vCPUs (AMD EPYC, Intel Xeon).", "HSE06 single point, 4 runs (168 atoms): 721 to 1,553 s each on 16 vCPUs (AMD EPYC, Intel Xeon)."]}